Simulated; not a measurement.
{"formula": "Sr2Pd3In", "space_group": "R-3m", "property": "orbital make-up of the electronic states", "method": {"name": "r²SCAN, with Löwdin's projections of the states", "program": "our DFT code", "known_error": "In our tests on 61 crystals, our DFT code and VASP agreed within 0.05 eV on a centre and 1 point on a share nine times in ten, but another choice of orbitals often changes a share by 10 to 60% of itself, and typically moves a centre by 0.1 eV, or by 0.3 for an early metal's d and 0.7 for a metal's p."}, "notes": ["Our DFT code projects the states on free atoms' orbitals, made orthogonal by Löwdin's method, and our own script averages over energy, so counts and shares are approximate.", "A shell's centre is the mean energy of the middle 80% of its filled states, over all its element's atoms, and its marks are the means around their 10% and 90% points. Its count includes its share of the bonds, so a formally empty shell has one too.", "Energies are from the Fermi level, and states are counted down to −12 eV, or −17 for In 5s and In 5p. A shell may have gaps between its marks, so its centre is a mean and needn't be a level. Weight in a distant band can pull a mark far out, and the centre too.", "Densities of states are of both spins, and are converged to about 5%, except beside narrow peaks and in dips. Those at the Fermi level are averaged over about 0.1 eV, so beside a steep edge they take in its tail.", "The rest of the states lies in shells that aren't named, such as most elements' outer s, or in no orbital, as between the atoms. Most metals' empty p shells aren't projected on, so their neighbours' counts and shares take in part of that weight.", "The empty d shell of Sr is projected on for the shares, and not for the counts.", "The d shell of Sr is wide enough to take in part of the neighbours' states, so its weight at the Fermi level can be too high.", "These states are calculated without spin–orbit coupling, which would split In 5p."], "structure": {"cell": {"a": 5.89, "c": 13.134}, "sites": [["Sr", "6c", 0, 0, 0.3727], ["Pd", "9d", 0.5, 0, 0.5], ["In", "3a", 0, 0, 0]], "relaxed_in": "r²SCAN", "starting_structure": "a calculated one from the Alexandria database"}, "values": {"filled_shells": {"Pd 4d": {"electrons_per_atom": 9.5, "centre_eV": -2.92, "lower_mark_eV": -3.9, "upper_mark_eV": -1.9}, "In 5s": {"electrons_per_atom": 1.3, "centre_eV": -6.12, "lower_mark_eV": -7.2, "upper_mark_eV": -1.8}, "In 5p": {"electrons_per_atom": 2.7, "centre_eV": -2.38, "lower_mark_eV": -4.3, "upper_mark_eV": -0.3}}, "states_at_the_fermi_level_per_eV_per_atom": 0.43, "mean_states_per_eV_per_atom_in_ranges_from_the_fermi_level": {"−1.5 to 0 eV": 0.39, "−0.3 to 0 eV": 0.41, "0 to 0.3 eV": 0.38, "0 to 1.5 eV": 0.5}, "shares_at_the_fermi_level_percent": {"In 5p": 33, "Sr 4d": 22, "Pd 4d": 22, "In 5s": 2, "the rest": 22}, "states_at_the_fermi_level_per_eV_per_atom_of_its_element": {"Sr 4d": 0.29, "Pd 4d": 0.19, "In 5s": 0.041, "In 5p": 0.85}}, "ground_state": {"method": "r²SCAN", "program": "our DFT code", "energy_above_hull_meV_per_atom": 20, "magnetic_order": "none"}, "notes_on_the_results": {"notes": ["Within 1.5 eV of the Fermi level the density of states, per eV and atom and averaged over about 0.1 eV, is highest (0.62) at +0.55 eV. Within 1.5 eV of the Fermi level it is lowest (0.30) at −0.35 eV."]}, "run_times": {"this_property": ["Our DFT code, r²SCAN single point with density of states, 2 runs (6 atoms, 8×8×8 k-mesh, 14×14×14 k-mesh for the density of states): 13 to 14 s each on 16 vCPUs (AMD EPYC).", "Of these, the runs added for the analysis of the shells (methods run: r²SCAN) used 3.5 vCPU-minutes.", "Of these, the runs added for the analysis of the Fermi level (methods run: r²SCAN) used 3.7 vCPU-minutes.", "A calculation may also rest on runs that weren't added for it."]}}